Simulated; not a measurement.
{"formula": "K2Ti6O13", "space_group": "C2/m", "property": "relaxed structure and ground state", "method": {"name": "LDA", "program": "dft", "in_general": "The crystal is relaxed with density functional theory in a plane-wave PAW code, using LDA, the local density approximation, with spin. DFT starts from a learned potential's guess (PET-MAD or PET-OMat) where that lies near the starting structure, and from the starting structure too where the guess goes far. A few collinear magnetic orders are tried wherever a moment survives, and the relaxation keeps the starting symmetry unless such an order lowers it. All this is at 0 K, for perfectly ordered crystals, without zero-point energy, spin–orbit coupling, a Hubbard U or long-range dispersion forces.", "caveats": ["Its PAW files were made for PBE, and in tests two programs' LDA formation energies typically differed by 0.01 eV per atom, and by 0.02 in oxides."]}, "values": {"volume_Å3_per_atom": 12.16, "density_g_per_cm3": 3.73, "formation_energy_eV_per_atom": -3.267, "band_gap_eV": 2.96, "least_direct_gap_eV": 3.06, "magnetic_order": "none"}, "structure": {"cell": {"a": 15.327, "b": 3.743, "c": 9.022, "beta": 99.38}, "sites": [["K", "4i", 0.4537, 0, 0.2415], ["Ti", "4i", 0.1148, 0, 0.0973], ["Ti", "4i", 0.1698, 0, 0.4375], ["Ti", "4i", 0.2322, 0, 0.7741], ["O", "2a", 0, 0, 0], ["O", "4i", 0.0757, 0, 0.292], ["O", "4i", 0.1333, 0, 0.6178], ["O", "4i", 0.1673, 0, 0.9173], ["O", "4i", 0.2389, 0, 0.2431], ["O", "4i", 0.2969, 0, 0.5714], ["O", "4i", 0.3584, 0, 0.8852]], "relaxed_in": "LDA", "starting_structure": "a measured one from the Crystallography Open Database", "before_relaxation": {"space_group": "C2/m", "cell": {"a": 15.582, "b": 3.82, "c": 9.112, "beta": 99.76}, "sites": [["K", "4i", 0.454, 0, 0.2474], ["Ti", "4i", 0.1142, 0, 0.098], ["Ti", "4i", 0.1716, 0, 0.4386], ["Ti", "4i", 0.2325, 0, 0.7762], ["O", "2a", 0, 0, 0], ["O", "4i", 0.0764, 0, 0.291], ["O", "4i", 0.133, 0, 0.616], ["O", "4i", 0.1677, 0, 0.917], ["O", "4i", 0.237, 0, 0.237], ["O", "4i", 0.2964, 0, 0.572], ["O", "4i", 0.3591, 0, 0.891]]}}, "measured": ["Measured at an unlisted temperature: a = 15.582 Å, b = 3.820 Å, c = 9.112 Å and β = 99.76° (Cid-Dresdner and Buerger, Zeitschrift für Kristallographie 117, 411, 1962; COD 9008090). The relaxed volume is 4.5% smaller. In the measured cell, the relaxed fractional coordinates put every atom within 0.06 Å of its measured place."], "notes_on_the_results": {"notes": ["Relaxed K₂Ti₆O₁₃: space group C2/m, 21 atoms in the primitive cell, 12.16 Å³ per atom, 3.73 g/cm³", "Neighbours: K has 8 O at 2.63 to 3.04 Å [3 more O at 3.27 to 3.31 Å]. Ti1, Ti2 and Ti3 have 6 O at 1.75 to 2.22 Å [TiO₆ octahedron, uneven bonds, angles 78 to 109°]. O1 has 2 Ti at 1.83 Å (180° apart) and 4 K at 3.04 Å. O2 and O3 have 2 Ti at 1.79 to 1.95 Å (109 to 110° apart) and 2 K at 2.63 to 2.73 Å. O4 has 2 Ti at 1.75 and 1.93 Å (170° apart) and 2 K at 2.85 Å. O5 and O6 have 4 Ti at 1.93 to 2.22 Å. O7 has 3 Ti (2 at 1.92 and 1 at 2.03 Å). The shortest Ti–Ti distance is 3.03 Å, K–Ti 3.39 Å and K–K 3.74 Å.", "Formation energy: −3.267 eV per atom, from bcc K (space group Im-3m), ω-Ti (space group P6/mmm; LDA puts this form 24 meV per atom lower than hcp Ti) and O₂ molecules.", "Magnetism: no moments survive from a start with parallel spins.", "Band gap (LDA): 2.96 eV, indirect, from the zone-boundary point k = (0.5, 0.5, −0.5) to Γ. The least direct gap is 3.06 eV, at a point near k = (1, 0.33, 0). Here k is in the reciprocal axes of the conventional cell."]}, "run_times": {"this_calculation": ["LDA single point, 2 runs (21 atoms): 24 s (36 k-points, spin-polarised) and 35 s (150 k-points) on 4 vCPUs (Intel Xeon).", "LDA relaxation (21 atoms, 36 k-points, 7 steps): 26 s on 4 vCPUs (Intel Xeon).", "LDA single point with band energies (21 atoms, 36 k-points, bands at 89 k-points): 6 s on 16 vCPUs (AMD EPYC).", "LDA single point with band energies, 2 runs (21 atoms, 36 k-points): 9 s (bands at 30 k-points) and 15 s (bands at 45 k-points) on 4 vCPUs (Intel Xeon).", "Together these used 8.9 vCPU-minutes."]}}